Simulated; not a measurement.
{"formula": "Pd5ZnSe", "space_group": "P4/mmm", "property": "shifts of the vibrations at Γ with pressure", "method": {"name": "harmonic modes at Γ, from force constants by perturbation theory in r²SCAN, in cells with 2% less and more volume, with the shape and atoms relaxed", "program": "The DFT code, with our own scripts for the modes and their slopes", "known_error": "In our only test on a metal, Sb, the slope was nearly twice the measured one, while in 14 insulators without moments, half of 62 measured slopes, all under 10 cm⁻¹ per GPa, were met within 0.4."}, "notes": ["A Grüneisen parameter is −d ln ν/d ln V, and a slope is that times the frequency over the bulk modulus, both at zero pressure and 0 K.", "In our tests, two codes' Grüneisen parameters differed by up to 0.15 for lines above 170 cm⁻¹, and mostly by up to 0.4 for those from 90 to 150, and none under 90 was compared. For a line near 90 cm⁻¹ that pressure softens fast, they were −5.9 and −4.4.", "In our tests on 20 non-magnetic metals in r²SCAN, 1.5 times the k-points along each axis changed the highest line's Grüneisen parameter by 3% or less in 18, and by 10 and 14% in the other two.", "The k-points can move a metal's low modes far: in our tests a denser mesh raised one by half in one metal, and made a large imaginary one real in another."], "caution": "Some of these results are doubtful; see the notes after them.", "structure": {"cell": {"a": 3.955, "c": 6.997}, "sites": [["Pd", "1a", 0, 0, 0], ["Pd", "4i", 0, 0.5, 0.2708], ["Zn", "1c", 0.5, 0.5, 0], ["Se", "1b", 0, 0, 0.5]], "relaxed_in": "r²SCAN", "starting_structure": "a calculated one from the Materials Project"}, "values": {"highest_mode_slope_cm-1_per_GPa": 3.8, "highest_mode_gruneisen_parameter": 2.64, "least_gruneisen_parameter_of_modes_from_50_cm-1": 1.9, "modes": [{"frequency_cm-1": 81, "symmetry": "Eg", "allowed_in": "Raman", "gruneisen_parameter": 2.3, "slope_cm-1_per_GPa": 1.2, "kinetic_energy_and_motion": "Pd 100%"}, {"frequency_cm-1": 111, "symmetry": "Eu", "allowed_in": "infrared", "gruneisen_parameter": 2.5, "slope_cm-1_per_GPa": 1.8, "kinetic_energy_and_motion": "Se 44%, Zn 41%, Pd 15%"}, {"frequency_cm-1": 115, "symmetry": "B2u", "allowed_in": "neither Raman nor infrared", "gruneisen_parameter": 2.4, "slope_cm-1_per_GPa": 1.8, "kinetic_energy_and_motion": "Pd 100%"}, {"frequency_cm-1": 127, "symmetry": "B1g", "allowed_in": "Raman", "gruneisen_parameter": 2.5, "slope_cm-1_per_GPa": 2.1, "kinetic_energy_and_motion": "Pd 100%"}, {"frequency_cm-1": 129, "symmetry": "A1g", "allowed_in": "Raman", "gruneisen_parameter": 2.6, "slope_cm-1_per_GPa": 2.2, "kinetic_energy_and_motion": "Pd 100%"}, {"frequency_cm-1": 133, "symmetry": "Eu", "allowed_in": "infrared", "gruneisen_parameter": 1.9, "slope_cm-1_per_GPa": 1.6, "kinetic_energy_and_motion": "Pd 95%"}, {"frequency_cm-1": 144, "symmetry": "A2u", "allowed_in": "infrared", "gruneisen_parameter": 2.3, "slope_cm-1_per_GPa": 2.2, "kinetic_energy_and_motion": "Zn 83%, Pd 17%"}, {"frequency_cm-1": 145, "symmetry": "Eu", "allowed_in": "infrared", "gruneisen_parameter": 3.1, "slope_cm-1_per_GPa": 3.0, "kinetic_energy_and_motion": "Zn 44%, Se 29%, Pd 27%; stretches Pd–Se"}, {"frequency_cm-1": 194, "symmetry": "Eg", "allowed_in": "Raman", "gruneisen_parameter": 2.41, "slope_cm-1_per_GPa": 3.1, "kinetic_energy_and_motion": "Pd 100%"}, {"frequency_cm-1": 198, "symmetry": "A2u", "allowed_in": "infrared", "gruneisen_parameter": 2.37, "slope_cm-1_per_GPa": 3.1, "kinetic_energy_and_motion": "Se 53%, Pd 41%; stretches Pd–Se"}, {"frequency_cm-1": 208, "symmetry": "A2u", "allowed_in": "infrared", "gruneisen_parameter": 2.61, "slope_cm-1_per_GPa": 3.6, "kinetic_energy_and_motion": "Pd 64%, Se 35%; stretches Pd–Se"}, {"frequency_cm-1": 219, "symmetry": "Eu", "allowed_in": "infrared", "gruneisen_parameter": 2.64, "slope_cm-1_per_GPa": 3.8, "kinetic_energy_and_motion": "Pd 84%; stretches Pd–Se"}], "bulk_modulus_GPa": 152, "percent_change_of_axes_for_1_percent_of_volume": {"a": 0.33, "c": 0.33}}, "ground_state": {"method": "r²SCAN", "program": "dft", "energy_above_hull_meV_per_atom": 0, "magnetic_order": "none"}, "notes_on_the_results": {"notes": ["If it's really a metal, free electrons largely hide the infrared lines.", "A separate calculation of its harmonic spectrum, by frozen waves, found no imaginary mode at its own wavevectors."]}, "run_times": {"this_property": ["r²SCAN relaxation in a fixed cell, 5 runs (7 atoms, 810 k-points): from 6 s (1 step) to 9 s (3 steps) on 16 vCPUs (AMD EPYC), summing to 37 s.", "r²SCAN DFPT Γ-point phonons with their ground state, 3 runs (7 atoms, 810 k-points): 5.3 to 8.8 min each on 16 vCPUs (AMD EPYC), summing to 20 min.", "Together these used 5.5 vCPU-hours."]}}